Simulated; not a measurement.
{"formula": "Ti2Ge", "space_group": "P6_3/mmc", "property": "optical response and colour of a metal", "method": {"name": "r²SCAN", "program": "dft", "known_error": "In our tests on 21 metals, its reflectance near 633 nm missed the measured one by 4 percentage points in the median, but by 19 to 28 in copper, TiN and AuAl₂, and in an earlier test by 38 in VN."}, "notes": ["The spectrum is that of independent particles, without local fields or spin–orbit coupling. The free electrons' damping isn't calculated, but taken as 0.1 eV. The transitions between bands are smeared by 0.1 eV, and their lifetimes, which would smooth peaks and dips, are left out.", "A reflectance is a flat surface's at normal incidence, and the colour is that of its mirror reflection in daylight. They and ε are means over polarisations. The film is free-standing and has that mean ε, and the sunlight is AM1.5G. The sphere is far smaller than the wavelength, and a value for a range is a mean over photon energy.", "These are the figures of the magnetic order that is given, and can change much with that order. The plasma energy and colour can be far off if the moments are false. Its magnetic order, with its orbitals, has less symmetry than the structure, and so adds to any difference between polarisations. Domains, or warmth, would average that part out."], "caution": "Some of these results are doubtful; see the notes after them.", "values": {"unscreened_plasma_energy_of_free_electrons_eV": null, "polarisation_of_plasmon_and_onset": "none, as they are those of the mean ε", "lowest_plasmon_eV": null, "interband_onset_eV": null, "reflectance_percent": {"450 nm": 48, "550 nm": 52, "633 nm": 52, "650 nm": 53}, "permittivity_at_633_nm": {"ε1": 1.1, "ε2": 19}, "interband_ε2": {"0.5 eV": 86, "0.75 eV": 64, "1 eV": 44, "1.25 eV": 33, "1.5 eV": 29, "2 eV": 19, "3 eV": 14, "5 eV": 13}, "colour_CIELAB": {"L*": 77, "a*": -3, "b*": 3, "C*": 4}, "sunlight_absorbed_by_an_opaque_piece_percent": 43, "daylight_through_a_10_nm_film_percent": 23, "width_of_hyperbolic_range_eV": 0.0, "absorption_of_a_small_sphere_in_water_um2_per_um3": {"400 to 700 nm": 14, "700 to 1350 nm": 4.6}, "mean_interband_ε2_from_800_to_2500_nm": 48}, "structure": {"cell": {"a": 4.496, "c": 5.355}, "sites": [["Ti", "2a", 0, 0, 0], ["Ti", "2c", "1/3", "2/3", 0.25], ["Ge", "2d", "1/3", "2/3", 0.75]], "relaxed_in": "r²SCAN", "starting_structure": "a calculated one from the Alexandria database"}, "ground_state": {"method": "r²SCAN", "program": "dft", "energy_above_hull_meV_per_atom": 63, "magnetic_order": "antiferromagnetic"}, "notes_on_the_results": {"notes": ["In this method it is a semimetal, whose few free carriers depend on how the Fermi level is smeared. Their plasma energy comes out about 0.9 eV (0.7 across c and 1.0 along c), which is too rough to count as a value, and the plasmon gets none either.", "Up to 8 eV, the mean ε₂ of the transitions between bands has local peaks of 14 at 4.9 eV and 9.5 at 7.2 eV. It is already over 1 at 0.3 eV, the lowest energy that is looked at, so no onset is given.", "At 633 nm, by axis, ε is −0.79 + 22i across c and 4.8 + 15i along c. Depending on the polarisation, it reflects 56% across c and 45% along c, a contrast of 11 points.", "Between 0.5 and 5 eV, a small sphere of it in water absorbs with its most prominent peak at 4.28 eV, where its cross-section for each volume is 39 μm² per μm³ and ε is 0.97 + 8.6i for the polarisation that absorbs most. The sphere's plasmon needs ε₁ near −3.5 and a small ε₂.", "From 0.58 eV to 1.50 eV, ε₁ is negative for one polarisation and positive for another, and that is the widest of several such stretches. But to count as hyperbolic it has to be larger in size than ε₂ in both, and no such range is 0.05 eV wide. Within that stretch it comes nearest at 0.96 eV, where ε is 14 + 45i across c and −20 + 51i along c.", "The remaining notes are on the crystal's structure and ground state.", "The crystal lies 63 meV per atom above another structure of this formula, one from Alexandria in space group P-62m.", "Only some starts reach its moments, and DFT often gives such a metal moments that the real one lacks, so this one's may not be real."]}, "run_times": {"this_property": ["r²SCAN single point with independent-particle optics (12 atoms, 605 k-points, 174 bands, k·p interpolation between the k-points, spin-polarised): 81 s on 16 vCPUs (AMD EPYC)."]}}